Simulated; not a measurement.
{"formula": "C10H16N10S2Zn", "space_group": "C2/c", "property": "effective masses", "method": {"name": "r²SCAN+rVV10 without spin–orbit coupling or phonons, as the bare bands' conductivity masses, averaged over each edge's carriers at 300 K", "program": "The DFT code and BoltzTraP2 26.3.1"}, "notes": ["A carrier's mass is the harmonic mean over directions.", "The distance to the next band is the least at one k-point, among the states within 0.1 eV of the edge.", "A density-of-states mass gives the effective density of states at 300 K, and can lie under the conductivity mass where a band isn't parabolic.", "Values are capped at 50 mₑ. A heavier mass is only rough, and the interpolation's noise can make it far too light.", "Coordinates of k are in the reciprocal axes of the conventional cell.", "The remaining notes are on the crystal's structure and ground state.", "In a crystal of molecules, the gap in r²SCAN+rVV10 was typically 35 to 45% narrower than by G₀W₀ in our tests."], "caution": "Some of these results are doubtful; see the notes after them.", "values": {"electron_mass_mₑ": 11, "electron_masses_by_direction_mₑ": {"at 7° from c": 6.0, "at 7° from the normal to the bc plane": 16, "along b": 28}, "electron_density_of_states_mass_mₑ": 8.3, "effective_density_of_conduction_states_at_300_K_per_cm3": 6e+20, "conduction_bottom_at": "zone-boundary point k = (1, 0, 0)", "distance_to_the_next_conduction_band_eV": 0.0, "hole_mass_mₑ": 21, "hole_masses_by_direction_mₑ": {"at 5° from c": 13, "along b": 20, "at 5° from the normal to the bc plane": "over 50"}, "hole_density_of_states_mass_mₑ": 12, "effective_density_of_valence_states_at_300_K_per_cm3": 1e+21, "valence_top_at": "near k = (0, 0.47, 0)", "distance_to_the_next_valence_band_eV": 0.0}, "structure": {"cell": {"a": 14.731, "b": 9.29, "c": 13.317, "beta": 105.99}, "sites": [["Zn", "4e", 0, 0.1839, 0.25], ["C", "8f", 0.0459, 0.2938, 0.4719], ["C", "8f", 0.1266, 0.051, 0.9393], ["C", "8f", 0.1591, 0.0158, 0.8472], ["C", "8f", 0.1795, 0.4656, 0.3137], ["C", "8f", 0.2446, 0.0047, 0.7362], ["N", "8f", 0.0154, 0.2851, 0.3803], ["N", "8f", 0.1164, 0.0674, 0.2683], ["N", "8f", 0.17, 0.0755, 0.1985], ["N", "8f", 0.1911, 0.3581, 0.0985], ["N", "8f", 0.2401, 0.0636, 0.8292], ["H", "8f", 0.0497, 0.0514, 0.9187], ["H", "8f", 0.1522, -0.0283, 1.0013], ["H", "8f", 0.1102, 0.4702, 0.2571], ["H", "8f", 0.1316, 0.42, 0.0795], ["H", "8f", 0.1824, 0.4567, 0.8758], ["H", "8f", 0.1534, 0.1561, 0.9699], ["H", "8f", 0.1884, 0.3577, 0.348], ["H", "8f", 0.1774, 0.2647, 0.1329], ["S", "8f", 0.0861, 0.307, 0.5968]], "relaxed_in": "r²SCAN+rVV10", "starting_structure": "a measured one from the Crystallography Open Database"}, "ground_state": {"method": "r²SCAN+rVV10", "program": "dft", "energy_above_hull_meV_per_atom": 217, "magnetic_order": "none"}, "notes_on_the_results": {"notes": ["Holes, whose edge lies at a point near k = (0, 0.47, 0): 13.2 mₑ at 5° from c, 19.6 along b and 71 at 5° from the normal to the bc plane, with a harmonic mean of 21.3. Their density-of-states mass, with all bands and valleys, is 11.9 mₑ. At the edge's own wavevector, the next band lies 0.08 eV lower. Among the states within 0.1 eV of the edge, that vertical distance falls to zero.", "A check of the slopes at some points suggests that the interpolation makes the electrons about 10% too heavy.", "The remaining notes are on the crystal's structure and ground state.", "Its volume ends 7% smaller and its cell's b ends 8% shorter than in the measured structure from which it began. The calculation leaves out thermal and zero-point expansion."], "on_the_method": {"known_error": "We have no test on crystals of molecules or on bands as narrow as its electrons' and holes', whose masses depend strongly on the functional, and whose real carriers often hop as small polarons."}}, "run_times": {"this_property": ["r²SCAN+rVV10 single point with band energies, 7 runs (78 atoms, 15 k-points): from 5 s (bands at 1 k-point) to 97 s (bands at 320 k-points) on 16 vCPUs, summing to 4.9 min.", "BoltzTraP2, band interpolation and Boltzmann transport (78 atoms, 18 bands, 311 irreducible k-points): 13 s on 4 vCPUs (AMD EPYC).", "Together these used 79 vCPU-minutes."]}}